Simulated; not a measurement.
{"step": "CpH* → (Cp)* + H*", "abbreviations": {"CpH": "cyclopentadiene, C5H6", "Cp": "cyclopentadienyl, C5H5"}, "face": "tetragonal MoSi₂(112)", "about": "Part of a network of reactions for the thermal atomic layer deposition of MoSi2 on itself. The slab was cut from the crystal at rev-vdW-DF2's lattice (a = 3.215, c = 7.867 Å), and is 8.3 Å thick, with its lowest 57% of atoms held and Si outermost. In rev-vdW-DF2 it had the lowest surface energy of 19 endings of 9 low-index faces that aren't polar, each in its smallest cell, at chemical potentials midway between those of the film's equilibria with its two neighbouring solids. In rev-vdW-DF2's tests of this slab with Cl, CO and an adatom, a finer k-mesh than the energies' moved an energy of adsorption by up to 0.02 eV (1.8%), a wider cell (where the site was the same) by 0.03 eV (2.3%), and more held layers by 0.09 eV (7.4%), where the percentages are of those energies' mean size. Its outer atoms shift off their symmetric places, in patterns that lie within 0.02 eV a cell of one another. The film is taken to be this form of the crystal, though it may grow in another, or be amorphous.", "method": "Plane-wave PAW DFT in our DFT code. rev-vdW-DF2 made the structures and vibrations, from starts that learned potentials proposed, and r²SCAN+rVV10, optB88-vdW and RPBE are single points on those structures. optB88-vdW is close kin to rev-vdW-DF2, so their agreement shows little, and RPBE has no dispersion, so it binds large fragments too weakly. A star marks what is adsorbed. Each fragment is alone in its cell on a clean face, where a film that grows is crowded and rough. Energies are electronic, with no zero-point energy unless they say so. The slab is Mo24Si60, with its lowest 48 atoms held, in a cell of 1.24 nm² by 25 Å, with a dipole correction. Its k-mesh is 2×2 shifted for structures and 3×3 for energies, which are extrapolated from a Gaussian smearing of 0.2 eV. Each energy had a search for lower electronic states. rev-vdW-DF2's also tested for a magnet, and the other methods have spin only where it found one. Wavenumbers are with the slab held still, so by the reduced mass the stretch of a bond to one of its atoms is too low, by up to about half where that atom is much the lighter. Reactants and products are each at their lowest found, and apart, from runs that aren't among those timed here. Free molecules and solids were relaxed in rev-vdW-DF2 too, in cells and meshes of their own, and each method has one cutoff for them and the slab. Atoms count as bonded within 1.22 times the sum of their covalent radii plus 0.1 Å, and hollows of different stacking aren't told apart.", "search": "The learned potential PET-MAD began 18 scans and 40 guesses with the bonds half made, and refined the lowest, which it also tried at 24 other places. Another learned potential climbed from 32 copies of the lowest tops. DFT tried 4 of the lowest paths, and a lower one may exist. Moves between sites and conformers are taken to be faster than the step. One calculator jumped between all these structures, which is the likely cause of any warning on its trajectory's energy.", "known_errors": ["Against 15 barriers of small molecules on Ru, Rh, Ir and NiAl, derived from measurements (three are those of functionals that match molecular beams, one of them RPBE), the mean absolute error was 0.41 eV (46% of the mean size) in rev-vdW-DF2, 0.50 (55%) in r²SCAN+rVV10, 0.35 (39%) in optB88-vdW and 0.16 (18%) in RPBE. On average rev-vdW-DF2 put the 7 from the gas 0.56 eV (77%) too low, the 5 splittings on the surface 0.29 eV (31%) too low and the 3 recombinations 0.28 eV (22%) too high. In rev-vdW-DF2, 29 differences between them of over 0.2 eV (0.87 on average) were 58% off, and 86% had the right sign. So rev-vdW-DF2 missed our pass mark (0.2 eV and 25%, with differences under 50% off and 85% right in sign). RPBE met it. Trends between faces are barely tested. No measured case had a halogen, a precursor or a large ligand, or was on Mo or a silicide.", "A random 162 steps were searched again on PET-MAD alone, about three times as hard and from another seed. In rev-vdW-DF2 its top was over 0.1 eV lower (about 14% of a typical barrier) in 24, and that much higher in 11. Only 10 of the lower ones were converged saddles that lead to the products, and those were at most 0.5 eV lower.", "As a test of the program alone, VASP made r²SCAN+rVV10 single points on the same structures for 1099 steps of smaller fragments without spin. Its barriers differed from our DFT code's by a mean 0.004 eV (0.6% of their mean size), and by at most 0.03."], "outcome": "The top is a saddle that was converged on DFT's forces, with a negative curvature along its mode. DFT relaxations from its two sides gave the structures before and after it. Those could stop at 0.05 eV/Å, so either may be a shelf and no true minimum.", "top_above_the_reactants_eV": {"rev-vdW-DF2": 1.19, "r²SCAN+rVV10": 1.25, "optB88-vdW": 1.2, "RPBE": 1.09, "range": "0.16 eV, 14% of their mean size (0.06 eV without RPBE)"}, "top_above_the_free_molecule_eV": {"rev-vdW-DF2": -0.64, "r²SCAN+rVV10": -0.72, "optB88-vdW": -0.65, "RPBE": 0.24, "range": "0.96 eV, 171% of their mean size (0.08 eV without RPBE)", "signs": "differ, but only by RPBE's"}, "reaction_energy_eV": {"rev-vdW-DF2": 0.27, "r²SCAN+rVV10": 0.23, "optB88-vdW": 0.24, "RPBE": 0.26, "range": "0.04 eV, 16% of their mean size (0.04 eV without RPBE)", "signs": "agree"}, "rates": {"about": "By transition-state theory, at kT/h over the highest in free energy of the top and the two sides, with no tunnelling, diffusion or count of equivalent paths. Where two fragments meet, a constant is per site, and is to be multiplied by both coverages. The adsorbate's atoms vibrate harmonically on a rigid slab, with imaginary modes and those under 50 cm⁻¹ raised to that, which understates the entropy of what is loosely bound.", "°C": [200, 300, 400], "forward": {"rev-vdW-DF2_zero_point_change_to_the_top_eV": -0.18, "rev-vdW-DF2_prefactor_over_the_top_at_300_°C_per_s": "1.8e+13", "log10_rate_constant_per_s": {"rev-vdW-DF2": [2.4, 4.3, 5.7], "r²SCAN+rVV10": [1.7, 3.8, 5.3], "optB88-vdW": [2.3, 4.3, 5.7], "RPBE": [3.5, 5.3, 6.6], "range": [1.8, 1.5, 1.3], "range_without_RPBE": [0.7, 0.5, 0.4]}}, "backward": {"rev-vdW-DF2_zero_point_change_to_the_top_eV": -0.06, "rev-vdW-DF2_prefactor_over_the_top_at_300_°C_per_s": "3.0e+13", "log10_rate_constant_per_s": {"rev-vdW-DF2": [4.2, 5.9, 7.1], "r²SCAN+rVV10": [3.1, 5.0, 6.3], "optB88-vdW": [3.7, 5.5, 6.7], "RPBE": [5.2, 6.7, 7.8], "range": [2.1, 1.7, 1.5], "range_without_RPBE": [1.1, 0.9, 0.8]}}, "from_the_gas": {"about": "Of an ideal gas that is trapped at every collision, and then either leaves or takes this step, on 15 sites a nm².", "collisions_per_site_and_s_at_10_Pa": [9900.0, 9000.0, 8300.0], "log10_chance_per_collision": {"rev-vdW-DF2": [0.0, 0.0, -0.1], "r²SCAN+rVV10": [0.0, 0.0, 0.0], "optB88-vdW": [0.0, 0.0, -0.1], "RPBE": [-6.7, -6.3, -6.0], "range": [6.7, 6.3, 6.0], "range_without_RPBE": [0.0, 0.0, 0.1]}}}, "in_rev-vdW-DF2": {"apart": {"CpH*": "C to 1 Si (×2)", "(Cp)*": "C to 1 Si (×3)", "H*": "H to 1 Si"}, "along_the_path": {"before": {"eV_against_the_top_on_the_structures_mesh": -0.49, "parting_C7–H9_Å": 1.12, "bonded": "C to 1 Si (×2)"}, "top": {"eV_against_the_top_on_the_structures_mesh": 0.0, "parting_C7–H9_Å": 1.63, "bonded": "C to 1 Si (×2); H to 1 Si"}, "after": {"eV_against_the_top_on_the_structures_mesh": -0.76, "parting_C7–H9_Å": 4.54, "bonded": "C to 1 Si; H to 1 Si"}}, "at_the_top": {"bonds_to_the_slab_Å": {"C1–Si(s)": [1.98], "H9–Si(s)": [1.6], "C10–Si(s)": [2.21]}, "own_bonds_Å": {"C1–C3": 1.48, "C3–C5": 1.36, "C5–C7": 1.45, "C1–C10": 1.53, "C7–C10": 1.44}, "bader_charge_e": -1.1, "bader_charges_e": {"C1": -0.54, "C3": -0.03, "C5": -0.02, "C7": -0.03, "C10": -0.28}, "work_function_eV": {"clean": 4.58, "with_it": 4.08}, "largest_move_of_a_slab_atom_Å": 0.25, "wavenumbers_cm-1": "607i 76 108 186 208 298 359 542 610 710 741 791 798 828 899 911 914 927 980 1017 1040 1092 1162 1238 1306 1351 1467 1556 2922 3041 3078 3099 3119", "structure_Å": "C1 0.00 0.00 1.94; H2 0.28 -0.94 2.45; C3 0.51 1.22 2.62; H4 1.57 1.44 2.73; C5 -0.52 2.02 3.01; H6 -0.42 2.99 3.49; C7 -1.78 1.42 2.62; H8 -2.73 1.61 3.13; H9 -2.30 2.55 1.56; C10 -1.51 0.21 1.90; H11 -2.17 -0.65 2.04; Si(s) 0.66 -0.23 0.09; Si(s) -2.52 2.98 0.04; Si(s) -1.85 0.42 -0.27"}}, "notes": ["No barrier was sought between the gas and its adsorbed state."], "notes_on_the_results": {"doubts": ["(Cp)* moves an atom of the slab by 1.29 Å, so it doesn't simply lie on the face as that was cut."]}, "run_times": ["a search for a fragment's poses with the learned potential PET-MAD (95 atoms): 844 s on 16 vCPUs (AMD EPYC).", "a search for a step's saddles with the learned potential PET-MAD (95 atoms): 701 s on 16 vCPUs (Intel Xeon).", "rev-vdW-DF2 search for a saddle and its ends in our DFT code, with the learned potential PET-MAD choosing the steps, 2 runs (95 atoms): 465 to 649 s each on 16 vCPUs (AMD EPYC).", "rev-vdW-DF2 relaxation of a slab in our DFT code (84 atoms): 23 s on 16 vCPUs (AMD EPYC).", "rev-vdW-DF2 single point on a slab in our DFT code, with a search for lower electronic states, 3 runs (84 to 95 atoms): 16 to 248 s each on 16 vCPUs (AMD EPYC).", "r²SCAN+rVV10 single point on a slab in our DFT code, with a search for lower electronic states, 2 runs (84 to 95 atoms): 92 to 169 s each on 16 vCPUs (AMD EPYC).", "optB88-vdW single point on a slab in our DFT code, with a search for lower electronic states, 2 runs (84 to 95 atoms): 29 to 61 s each on 16 vCPUs (AMD EPYC, Intel Xeon).", "RPBE single point on a slab in our DFT code, with a search for lower electronic states, 2 runs (84 to 95 atoms): 35 to 41 s each on 16 vCPUs (AMD EPYC).", "searches for saddles and their ends with a learned potential, and not DFT (95 atoms): 24 s on one shared H100.", "rev-vdW-DF2 force constants of an adsorbate by finite differences in our DFT code, 2 runs (95 atoms): 479 to 574 s each on 16 vCPUs (AMD EPYC)."]}